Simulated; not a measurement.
{"formula": "Ta2O5", "space_group": "C2/c", "property": "point defect", "of": {"defect": "Si on O's site", "site": ["O", "4e", 0, 0.1032, 0.25]}, "method": {"name": "DD-RSH-CAM supercell at one k-point, with the atoms relaxed from where r²SCAN left them after a search in PBEsol, and corrected for its size", "program": "VASP 6.6.1, with our DFT code for the band gap and the permittivities, and pydefect 0.10.1 for the correction", "known_error": "This sort of defect wasn't checked systematically, but donors' levels deeper than 0.1 eV were 0.4 eV from measured ones on average, and anion vacancies' 0.2 eV; those tests had no relaxation in the hybrid. This method failed a later check on impurities of many sorts, though it would have passed without the cases in Ge. It missed 6 of 24 measured levels, and we allowed at most a fifth. With each missed one put at a band edge, it was off by 19% of the gap on average, and a guess of mid-gap by 28%. That leaves out 82 more, which it hadn't settled or hadn't been run for. Of the 17 in hosts other than Ge it missed 3, and was off by 14%, against that guess's 25%."}, "notes": ["The remaining notes are on the crystal's structure and ground state.", "In a wide-gap oxide of Ti, V, Nb, Ta, Mo or W, the gap in r²SCAN is typically 0 to 15% below the measured edge of absorption, by our tests."], "caution": "Some of these results are doubtful; see the notes after them.", "structure": {"cell": {"a": 12.82, "b": 4.867, "c": 5.534, "beta": 103.83}, "sites": [["Ta", "8f", 0.1403, 0.2463, 0.2653], ["O", "4e", 0, 0.1032, 0.25], ["O", "8f", 0.1103, 0.4452, 0.975], ["O", "8f", 0.2049, 0.0707, 0.6276]], "relaxed_in": "r²SCAN", "starting_structure": "a calculated one from the Open Quantum Materials Database"}, "values": {"host_band_gap_eV": 5.71}, "ground_state": {"method": "r²SCAN", "program": "our DFT code", "energy_above_hull_meV_per_atom": 0, "magnetic_order": "none"}, "notes_on_the_results": {"notes": ["Charges from +4 to −2 were calculated, in a supercell of 70 atoms whose images lie 9.7 Å apart. There, at one mean-value k-point, away from Γ, VASP relaxed 154 defect structures with PBEsol, and then, with r²SCAN, the best at each charge that the defect held. A relaxation stops, often at its first step in the second functional, once it is predicted to gain under 4 meV more in the first or 8 meV in the second, and that gain is counted. One that runs out of steps may have up to 50 meV left. The size correction (after Kumagai and Oba) uses a static permittivity of 20 to 47 by axis. Each of three sites of O had its own search through the charges. The numbers here are for the site O1, on which the defect costs least in r²SCAN, to within 0.05 eV, at a charge of +1.", "VASP then relaxed the perfect cell and eight of the defect's structures in DD-RSH-CAM, on the same lattice. The perfect cell's atoms moved by up to 0.07 Å, which gained 0.40 eV, and the defect's structures were given the same moves beforehand. The valence-band top is the perfect cell's highest level, moved by r²SCAN's step from its k-point to the true top. The gap of 5.71 eV is DD-RSH-CAM's by our DFT code on r²SCAN's structure, plus the 0.03 eV by which relaxing widened it at the cell's k-point. These values leave out spin–orbit coupling, which narrows the ground state's gap by 0.04 eV. DD-RSH-CAM's share of exact exchange falls from 100% at short range to 20% at long range, which is the inverse of the crystal's electronic permittivity, and is half way between at 0.3 Å. Where a band edge is made of d levels whose shell isn't full, DD-RSH-CAM's gap can be far too wide: by 1 to 3 eV in the monoxides from MnO to NiO (Liu et al., 2020, J. Phys.: Condens. Matter 32, 015502). In our tests it is 0.7 eV too wide in TiO₂, whose shell is empty, and in LiCoO₂, whose cobalt has no moment, it is 6.5 eV where HSE06 gives 4.2.", "The study in r²SCAN has these doubts. At a charge of +1 the electron is loosely trapped. In our tests such ones came out up to 1.1 eV deeper than in HSE06, so that charge's energy and levels aren't settled. The closed shell at a charge of 0 came out unstable beside a stable open one, from whose structure it wasn't started. So a lower form or spin of it may have been missed, and its energy and levels aren't settled. That charge may be the lowest in mid-gap, so the energy there isn't settled. Whether a charge more negative than +1 is stable isn't known, since that turns on an energy that this method can't give. The hybrid started only from its structures, so a level beside a charge of 0 isn't settled here either.", "With r²SCAN, VASP also ran the states that are stable or nearly so in a larger supercell, of 168 atoms whose images lie 12.8 Å apart, but at a charge of +1, a carrier that was held in the first cell didn't stay localised there. So they all keep the first cell's energies, of which that state's is less sure than usual.", "As the Fermi level rises through the gap, the defect's charge seems to go from +4 to +2, then +1, then −1, then −2. (+4/+2) lies 4.47 eV above the valence-band top and 1.23 eV below the conduction-band bottom. It takes more than one electron at once (negative U), and there the charge +3 lies 0.25 eV higher. (+2/+1) lies 4.83 eV above the valence-band top and 0.88 eV below the conduction-band bottom. (+1/−1) isn't settled, and came out 5.20 eV above the valence-band top and 0.51 eV below the conduction-band bottom. It takes more than one electron at once (negative U), and there the charge 0 lies 0.21 eV higher. (−1/−2) lies 5.23 eV above the valence-band top and 0.48 eV below the conduction-band bottom.", "Counting from the valence-band top, the study from r²SCAN's energies, in HSE06's gap of 4.7 eV, has (+4/+2) at 3.76 eV; (+2/+1) at 4.04 eV; (+1/−1) unsettled at 4.40 eV; (−1/−2) at 4.56 eV. That puts (+4/+2) 0.93 eV, (+2/+1) 0.66 eV and (−1/−2) 0.14 eV below HSE06's conduction-band bottom. That study's energy at a charge of +1 isn't plain r²SCAN's, whose self-interaction tends to spread a carrier. The trapped electron's energy is taken from its orbital, as calculated in the same structure without that carrier. Not all of that study's levels are settled.", "At a charge of −2, it has 2 Ta at 2.33 Å and 2 O at 2.58 to 2.61 Å, where O had 2 Ta at 1.90 Å, and lies 0.9 Å off the site. At a charge of −1, with one unpaired electron and 66% of the atoms' spin on one Ta, it has 2 O at 1.71 to 1.75 Å, where O had 2 Ta at 1.90 Å (of which 2 Ta are now 2.37 to 2.78 Å away), and lies 1.5 Å off the site. At a charge of +1, with one unpaired electron and 65% of the atoms' spin on two Ta, it has 3 O at 1.68 to 1.71 Å, where O had 2 Ta at 1.90 Å (of which 2 Ta are now 2.64 to 3.16 Å away), and lies 2.0 Å off the site. At a charge of +2, it has 3 O at 1.68 to 1.71 Å, where O had 2 Ta at 1.90 Å (of which 2 Ta are now 2.66 to 3.32 Å away), and lies 2.0 Å off the site. At a charge of +4, it has 4 O at 1.69 to 1.81 Å, where O had 2 Ta at 1.90 Å (of which 2 Ta are now 2.72 to 3.00 Å away), and lies 2.1 Å off the site.", "The defect's own relaxation in DD-RSH-CAM gained 0.18 eV at +4, 0.28 eV at +3, 0.30 eV at +2, 0.23 eV at +1, 0.24 eV at 0, 0.18 eV at −1 and 0.04 eV at −2. With self-interaction taken out, the study in r²SCAN traps an electron 0.66 eV from the conduction-band bottom, at a charge of +1. Methods can differ by half an eV or more on such a carrier, even on one structure.", "The following capture's numbers are only for information, and aren't settled, since one of its two states isn't counted as stable. At a charge of +2 the defect can capture a hole from the valence-band top, which frees 4.22 eV. The atoms then move, by 5.0 amu^½ Å in mass-weighted distance, and give 1.02 eV to phonons, so the emission peaks at 3.20 eV. Of that relaxation, 0.34 eV is the correction for the cell's size, mostly for the ions' polarisation beyond it. The motion and its forces are only those within the cell. By the forces that set off that motion, the phonons' mean energy is 62 meV, and so the Huang–Rhys factor is 16. That makes the band 0.59 eV wide at half its height in the cold, and 0.65 eV at 300 K. The two states' parabolas cross 2.5 eV up, which is the classical barrier to capture without light. Any error in DD-RSH-CAM's gap passes into these energies. This capture is at the level (+3/+2), 4.22 eV above the valence-band top and 1.49 eV below the conduction-band bottom. That isn't among the levels above, since the state at a charge of +3 misses being stable by 0.25 eV where it comes nearest. In that state, with one unpaired electron and 52% of the atoms' spin on one Ta, it has 3 O at 1.69 to 1.73 Å, where O had 2 Ta at 1.90 Å (of which 2 Ta are now 2.78 to 3.47 Å away), and lies 1.9 Å off the site.", "The levels on the other sites are only for information, and are from r²SCAN's energies, counted from HSE06's valence-band top. On O2 it costs 0.36 eV less in mid-gap, and has (+4/+2) unsettled at 4.13 eV; (+2/0) at 4.28 eV; (0/−2) at 4.49 eV. On O3 it costs 0.13 eV more in mid-gap, and has (+4/+2) at 3.90 eV; (+2/−1) unsettled at 4.46 eV. So a lower state on another site may have been missed.", "No charge more positive than +4 was calculated, though it may reach one, so a level may be missing. At a charge of +1, +2 and +4 it has moved so far that it is really an interstitial beside a vacancy. Only the nearest neighbours are listed, so longer bonds may be left out. An element's sites are numbered in the order in which the structure lists them.", "This defect has no settled list of stable charges in r²SCAN, HSE06 or DD-RSH-CAM, so the functionals aren't compared on those, or on whether it has donor or acceptor levels. Of the levels that can be compared, (−1/−2) differs most: HSE06 and DD-RSH-CAM put it 98% and 92% of the way up their gaps, and differ by 6% of the gap. Levels that aren't settled in r²SCAN, HSE06 or DD-RSH-CAM are left out of this comparison, and the functionals may differ more on those. These results aren't independent: each hybrid starts from r²SCAN's structures and spins and tries no other charge, and r²SCAN takes HSE06's band edges."]}, "run_times": {"this_property": ["Our DFT code, r²SCAN DFPT permittivity and Born charges with their ground state (14 atoms, 60 k-points, further k-points of its own for the field's response): 9 s on 16 vCPUs (Intel Xeon).", "Our DFT code, RPA@r²SCAN dielectric matrix at one q-point with its ground state (14 atoms, 6 k-points, 699 empty bands, 150 eV screening cutoff): 12 s on 16 vCPUs (AMD EPYC).", "Our DFT code, DD-RSH-CAM single point (14 atoms, 36 k-points): 28 s on 16 vCPUs (AMD EPYC).", "Our DFT code, DD-RSH-CAM's screened stand-in single point with band energies (14 atoms, 36 k-points, bands at 7 k-points): 66 s on 16 vCPUs (AMD EPYC).", "Our DFT code, r²SCAN single point (14 atoms, 60 k-points): 4 s on 4 vCPUs (AMD EPYC).", "Our DFT code, HSE06 single point with band energies (14 atoms, 36 k-points, bands at 7 k-points): 61 s on 16 vCPUs (AMD EPYC).", "Our DFT code, r²SCAN single point with band energies (14 atoms, 120 k-points, bands at 4 k-points): 8 s on 4 vCPUs (AMD EPYC).", "Our DFT code, r²SCAN DFPT Γ-point phonons, permittivity and Born charges with their ground state (14 atoms, 60 k-points, further k-points of its own for the field's response): 23 s on 16 vCPUs (AMD EPYC).", "pydefect, finite-size charge corrections, 155 runs: 2 to 5 s each on 4 vCPUs, summing to 6.6 min.", "Its runs, timed or not, include those on the perfect crystal, and the semilocal search for the defect's structures."]}}